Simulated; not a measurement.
{"formula": "K3GaO3", "space_group": "C2/m", "property": "electric field gradients and quadrupole couplings", "method": {"name": "r²SCAN", "program": "dft", "known_error": "In our tests on 74 crystals, 83 quadrupole couplings of various elements lay typically 10% from the measured ones, and within 25% four times in five, though small ones can be far off."}, "notes": ["The gradients are for atoms at rest. Vzz is the tensor's principal value of largest size. A coupling is the size of eQVzz/h, for the isotope's tabulated quadrupole moment Q (Stone, IAEA, INDC(NDS)-0833, 2021). A site's number counts its element's sites in the structure's order.", "The remaining notes are on the crystal's structure and ground state.", "The gap in r²SCAN is typically 20 to 30% too narrow, by our tests."], "values": {"sites": {"K1": {"Vzz_1e21_V_per_m2": 0.41, "asymmetry": 0.11, "isotope": "39K", "quadrupole_coupling_size_MHz": 0.594, "highest_NQR_line_MHz": 0.298}, "K2": {"Vzz_1e21_V_per_m2": -2.23, "asymmetry": 0.55, "isotope": "39K", "quadrupole_coupling_size_MHz": 3.24, "highest_NQR_line_MHz": 1.7}, "K3": {"Vzz_1e21_V_per_m2": -3.19, "asymmetry": 0.38, "isotope": "39K", "quadrupole_coupling_size_MHz": 4.65, "highest_NQR_line_MHz": 2.38}, "Ga": {"Vzz_1e21_V_per_m2": 9.04, "asymmetry": 0.34, "Vzz_axis": "at 89° to its shortest bond (to O)", "isotope": "69Ga", "quadrupole_coupling_size_MHz": 37.4, "highest_NQR_line_MHz": 19.0}, "O1": {"Vzz_1e21_V_per_m2": 5.17, "asymmetry": 0.76, "isotope": "17O", "quadrupole_coupling_size_MHz": 3.2, "highest_NQR_line_MHz": 0.88}, "O2": {"Vzz_1e21_V_per_m2": 6.47, "asymmetry": 0.3, "isotope": "17O", "quadrupole_coupling_size_MHz": 4.0, "highest_NQR_line_MHz": 1.18}}}, "structure": {"cell": {"a": 7.108, "b": 11.042, "c": 6.453, "beta": 101.98}, "sites": [["K", "4g", 0, 0.1918, 0], ["K", "4h", 0, 0.2593, 0.5], ["K", "4i", 0.3735, 0, 0.1481], ["Ga", "4i", 0.1706, 0, 0.6471], ["O", "4i", 0.0978, 0, 0.3427], ["O", "8j", 0.2074, 0.3632, 0.2342]], "relaxed_in": "r²SCAN", "starting_structure": "a calculated one from the Materials Project"}, "ground_state": {"method": "r²SCAN", "program": "dft", "energy_above_hull_meV_per_atom": 0, "magnetic_order": "none"}, "notes_on_the_results": {"notes": ["By Löwdin's projections, Ga's p orbital along the axis of Vzz holds 0.50 electrons, and the two across it 0.49 each on average. These counts move charge from anions to cations, so they compare only between sites with like neighbours, and to about 0.03 electron. In our tests an imbalance of under 0.2 electron followed the gradient poorly."]}, "run_times": {"this_property": ["r²SCAN single point with electric field gradients (14 atoms, 160 k-points): 21 s on 4 vCPUs (AMD EPYC).", "r²SCAN single point (14 atoms, 160 k-points): 31 s on 4 vCPUs (AMD EPYC).", "Together these used 3.5 vCPU-minutes."]}}